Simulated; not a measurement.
{"formula": "ZrRuTe", "space_group": "F-43m", "property": "infrared spectrum", "method": {"name": "r²SCAN, from the harmonic vibrations at Γ and the Born charges", "program": "dft", "known_error": "In our tests of r²SCAN on 200 measured infrared and Raman lines of 41 crystals, half of the frequencies were within 1.6% and nine in ten within 7%, soft ones worst, but no intensity was compared with a measurement."}, "notes": ["By symmetry, the optical modes are 2T2, seen in both Raman and infrared spectra.", "Only a few kinds of bond are examined in naming a mode's motion, so it may also stretch others.", "The lines are at their harmonic, transverse frequencies. Stability away from Γ wasn't calculated. Intensities are areas, averaged over directions and for a mole of the formula as it's written. A relative one has the largest as 100. Only the main shares of the kinetic energy are given.", "The values leave out spin–orbit coupling.", "The remaining notes are on the crystal's structure and ground state.", "The gap in r²SCAN is typically 20 to 30% too narrow, by our tests."], "values": {"infrared_active_lines": 2, "strongest_line_cm-1": 210, "its_intensity_km_per_mol": 1470, "total_intensity_km_per_mol": 1622, "highest_polar_longitudinal_frequency_cm-1": 267, "lines": [{"frequency_cm-1": 181, "symmetry": "T2", "relative_intensity": 10, "raman_active": true, "kinetic_energy": "Te 60%, Zr 24%, Ru 16%", "motion": "stretches Ru–Te"}, {"frequency_cm-1": 210, "symmetry": "T2", "relative_intensity": 100, "raman_active": true, "kinetic_energy": "Ru 52%, Zr 48%"}]}, "structure": {"cell": {"a": 6.292}, "sites": [["Zr", "4a", 0, 0, 0], ["Ru", "4c", 0.25, 0.25, 0.25], ["Te", "4b", 0.5, 0.5, 0.5]], "relaxed_in": "r²SCAN", "starting_structure": "a calculated one from the Open Quantum Materials Database"}, "ground_state": {"method": "r²SCAN", "program": "dft", "energy_above_hull_meV_per_atom": 0, "magnetic_order": "none"}, "notes_on_the_results": {"notes": ["The Born charges, as means over directions and each element's atoms, are 3.61 for Zr, −6.07 for Ru and 2.46 for Te. A flat surface's strongest phonon polariton, at which the permittivity is −1, lies at 264 cm⁻¹."]}, "run_times": {"this_property": ["r²SCAN DFPT Γ-point phonons, permittivity and Born charges with their ground state (3 atoms, 7×7×7 k-mesh, further k-points of its own for the field's response): 22 s on 4 vCPUs (Intel Xeon)."]}}